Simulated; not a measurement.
{"material": "CdS₀.₃₇₅Se₀.₅₆₂₅Te₀.₀₆₂₅/GaSb on GaSb(110)", "family": "junctions between semiconductors of different families", "design": {"substrate": "GaSb", "face": "110", "first": "CdS0.375Se0.5625Te0.0625", "second": "GaSb"}, "junction": "CdS₀.₃₇₅Se₀.₅₆₂₅Te₀.₀₆₂₅/GaSb on GaSb(110)", "substrate": "GaSb", "face": "110", "method": "VASP. Each layer is strained to the substrate's lattice and relaxed in r²SCAN+rVV10. Its band edges are HSE06's, plus the shift that spin–orbit coupling gives the valence edge in r²SCAN. A superlattice of the two, relaxed in r²SCAN, lines them up. An alloy's conduction edge is the centre of its lowest unfolded valley. Its valence edge comes from the centre of its cell's three top levels, split again by the standard three-band formula, with its parents' calculated splitting under this strain and the cell's own strength of spin–orbit coupling.", "check_against_measurements": {"summary": "Against 14 measured junctions between families, the barrier for holes missed by 0.38 eV on average and by up to 0.75. Ten have germanium or its tin alloy as one side, six of them from one laboratory, and all ten steps came out too large in size. Only two join a III–V to a II–VI, and both came out about 0.2 eV too small. The other two, with silicon and copper chloride, came out 0.6 eV too small, and silicon-rich layers were left out of these rules after that was seen. Ten were measured on (001), where the offset depends on the interface's make-up, and all were calculated on (110). Barriers for electrons missed by 0.34 on average, their changes were no better than predicting none, and the gaps weren't scored.", "properties": {"barrier for holes": {"bar": "missed, with values 0.38 eV off on average against a bar of 0.34, though its error in a change is 0.17 where predicting no change has 0.49", "least_change_taken_as_resolved": "0.65 eV"}}, "failed": {"barrier for electrons": "an error in a change of 0.34 eV, against a bar of 0.17 and 0.33 for predicting no change"}}, "limits": "The atoms are at rest and the interfaces abrupt. Each layer is taken as coherent and uniform, whether or not it could be grown so. This method's gaps are mostly too small, by up to about 0.3 eV in cubic III–V compounds, 0.5 in cubic II–VI ones and 0.9 in ZnO, so it can close a narrow gap that is really open. Real interfaces between families mix and dope each other, which is left out. Against the centre of the top levels in cells of 256 atoms, in r²SCAN without spin–orbit coupling, an alloy's valence edge was mostly within 0.04 eV, but up to 0.12 too low in alloys of very unlike anions, whose highest, partly localised level lay up to 0.18 above it. The small cell also mixes the valleys, so the conduction edge can lie 0.3 eV above the cell's lowest level, and is then uncertain by about 0.1.", "definition": "A barrier is the step in energy that a carrier meets in passing from the first layer into the second, as the mean of the superlattice's two interfaces. For electrons it is the second layer's conduction edge less the first's, and for holes the first layer's valence edge less the second's.", "barriers_eV": {"HSE06": {"electrons": 0.674, "holes": -1.339}, "HSE06 with spin–orbit coupling": {"electrons": 0.674, "holes": -1.464}}, "alignment_as_calculated": "of type III (a broken gap), with electrons in the first layer and holes in the second, whose edges overlap by 0.08 eV (within the method's error of touching)", "first_layer": {"material": "CdS0.375Se0.5625Te0.0625", "cell": "one special quasirandom structure of 32 atoms", "unstrained_a_by_Vegards_law_A": 6.046, "mean_strain_in_plane_percent": 1.04, "strain_along_growth_axis_percent": -1.08, "mean_tensile_stress_in_plane_GPa": 0.9, "mean_bond_lengths_A": {"Cd–S": 2.565, "Cd–Se": 2.654, "Cd–Te": 2.778}, "band_gap_eV": {"HSE06": 1.48, "HSE06 with spin–orbit coupling": 1.384}, "HSE06_valleys_above_conduction_edge_eV": {"Γ": [0.0], "L": [1.78, 1.78, 1.91, 1.91], "X": [2.42, 2.42, 2.41], "Δ": [2.52, 2.52, 2.51]}, "splitting_of_top_two_valence_bands_from_its_parents_under_this_strain_eV": 0.065, "small_cells_own_highest_level_above_the_valence_edge_eV": 0.03, "structure_before_relaxing": {"cell_A": [[8.639, 0.0, 0.0], [0.0, 12.218, 0.0], [0.0, 0.0, 8.497]], "symbols": ["Cd", "S", "Cd", "Se", "Cd", "S", "Cd", "Se", "Cd", "S", "Cd", "S", "Cd", "Se", "Cd", "Se", "Cd", "S", "Cd", "Te", "Cd", "Se", "Cd", "Se", "Cd", "Se", "Cd", "S", "Cd", "Se", "Cd", "Se"], "positions_A": [[0.0, 0.0, 1.062], [0.0, 1.527, 3.186], [2.16, 3.054, 3.186], [2.16, 4.582, 1.062], [0.0, 0.0, 5.311], [0.0, 1.527, 7.435], [2.16, 3.054, 7.435], [2.16, 4.582, 5.311], [0.0, 6.109, 1.062], [0.0, 7.636, 3.186], [2.16, 9.164, 3.186], [2.16, 10.691, 1.062], [0.0, 6.109, 5.311], [0.0, 7.636, 7.435], [2.16, 9.164, 7.435], [2.16, 10.691, 5.311], [4.32, 0.0, 1.062], [4.32, 1.527, 3.186], [6.48, 3.054, 3.186], [6.48, 4.582, 1.062], [4.32, 0.0, 5.311], [4.32, 1.527, 7.435], [6.48, 3.054, 7.435], [6.48, 4.582, 5.311], [4.32, 6.109, 1.062], [4.32, 7.636, 3.186], [6.48, 9.164, 3.186], [6.48, 10.691, 1.062], [4.32, 6.109, 5.311], [4.32, 7.636, 7.435], [6.48, 9.164, 7.435], [6.48, 10.691, 5.311]]}, "structure_after_relaxing": {"cell_A": [[8.639, 0.0, 0.0], [0.0, 12.218, 0.0], [0.0, 0.0, 8.458]], "symbols": ["Cd", "S", "Cd", "Se", "Cd", "S", "Cd", "Se", "Cd", "S", "Cd", "S", "Cd", "Se", "Cd", "Se", "Cd", "S", "Cd", "Te", "Cd", "Se", "Cd", "Se", "Cd", "Se", "Cd", "S", "Cd", "Se", "Cd", "Se"], "positions_A": [[-0.0, -0.02, 1.064], [0.02, 1.475, 3.157], [2.159, 2.913, 3.171], [2.133, 4.548, 1.08], [0.01, 0.068, 5.284], [0.024, 1.464, 7.418], [2.092, 2.984, 7.401], [2.138, 4.557, 5.263], [0.089, 6.225, 1.121], [0.014, 7.718, 3.181], [2.096, 9.199, 3.117], [2.14, 10.754, 1.084], [0.002, 6.156, 5.219], [0.013, 7.713, 7.391], [2.158, 9.271, 7.463], [2.138, 10.733, 5.266], [4.322, -0.088, 1.12], [4.298, 1.476, 3.154], [6.478, 2.826, 3.243], [6.498, 4.564, 1.074], [4.313, -0.002, 5.224], [4.299, 1.476, 7.418], [6.549, 2.893, 7.318], [6.503, 4.557, 5.259], [4.222, 6.157, 1.056], [4.308, 7.724, 3.182], [6.546, 9.177, 3.109], [6.501, 10.75, 1.084], [4.319, 6.084, 5.282], [4.307, 7.72, 7.388], [6.483, 9.248, 7.47], [6.503, 10.731, 5.267]]}}, "second_layer": {"material": "GaSb", "cell": "four atoms", "unstrained_a_by_Vegards_law_A": 6.109, "mean_strain_in_plane_percent": 0.0, "strain_along_growth_axis_percent": 0.0, "mean_tensile_stress_in_plane_GPa": -0.1, "mean_bond_lengths_A": {"Ga–Sb": 2.645}, "band_gap_eV": {"HSE06": 0.815, "HSE06 with spin–orbit coupling": 0.593}, "HSE06_valleys_above_conduction_edge_eV": {"Γ": [-0.0], "L": [0.19, 0.19, 0.19, 0.19], "Δ": [0.55, 0.55, 0.55], "X": [0.6, 0.6, 0.6]}, "r2SCAN_splitting_of_top_two_valence_bands_eV": 0.0, "structure_before_relaxing": {"cell_A": [[4.32, 0.0, 0.0], [0.0, 6.109, 0.0], [0.0, 0.0, 4.32]], "symbols": ["Ga", "Sb", "Ga", "Sb"], "positions_A": [[0.0, 0.0, 1.08], [0.0, 1.527, 3.24], [2.16, 3.054, 3.24], [2.16, 4.582, 1.08]]}, "structure_after_relaxing": {"cell_A": [[4.32, 0.0, 0.0], [0.0, 6.109, 0.0], [0.0, 0.0, 4.32]], "symbols": ["Ga", "Sb", "Ga", "Sb"], "positions_A": [[0.0, 0.0, 1.08], [0.0, 1.527, 3.24], [2.16, 3.054, 3.24], [2.16, 4.582, 1.08]]}}, "superlattice_before_relaxing": {"cell_A": [[8.639, 0.0, 0.0], [0.0, 12.218, 0.0], [0.0, 0.0, 34.195]], "symbols": ["Cd", "S", "Cd", "Se", "Cd", "S", "Cd", "Se", "Cd", "S", "Cd", "S", "Cd", "Se", "Cd", "Se", "Cd", "S", "Cd", "Te", "Cd", "Se", "Cd", "Se", "Cd", "Se", "Cd", "S", "Cd", "Se", "Cd", "Se", "Cd", "S", "Cd", "Se", "Cd", "S", "Cd", "Se", "Cd", "S", "Cd", "S", "Cd", "Se", "Cd", "Se", "Cd", "S", "Cd", "Te", "Cd", "Se", "Cd", "Se", "Cd", "Se", "Cd", "S", "Cd", "Se", "Cd", "Se", "Ga", "Sb", "Ga", "Sb", "Ga", "Sb", "Ga", "Sb", "Ga", "Sb", "Ga", "Sb", "Ga", "Sb", "Ga", "Sb", "Ga", "Sb", "Ga", "Sb", "Ga", "Sb", "Ga", "Sb", "Ga", "Sb", "Ga", "Sb", "Ga", "Sb", "Ga", "Sb", "Ga", "Sb", "Ga", "Sb", "Ga", "Sb", "Ga", "Sb", "Ga", "Sb", "Ga", "Sb", "Ga", "Sb", "Ga", "Sb", "Ga", "Sb", "Ga", "Sb", "Ga", "Sb", "Ga", "Sb", "Ga", "Sb", "Ga", "Sb", "Ga", "Sb", "Ga", "Sb"], "positions_A": [[8.639, 12.198, 1.064], [0.02, 1.475, 3.157], [2.159, 2.913, 3.171], [2.133, 4.548, 1.08], [0.01, 0.068, 5.284], [0.024, 1.464, 7.418], [2.092, 2.984, 7.401], [2.138, 4.557, 5.263], [0.089, 6.225, 1.121], [0.014, 7.718, 3.181], [2.096, 9.199, 3.117], [2.14, 10.754, 1.084], [0.002, 6.156, 5.219], [0.013, 7.713, 7.391], [2.158, 9.271, 7.463], [2.138, 10.733, 5.266], [4.322, 12.13, 1.12], [4.298, 1.476, 3.154], [6.478, 2.826, 3.243], [6.498, 4.564, 1.074], [4.313, 12.216, 5.224], [4.299, 1.476, 7.418], [6.549, 2.893, 7.318], [6.503, 4.557, 5.259], [4.222, 6.157, 1.056], [4.308, 7.724, 3.182], [6.546, 9.177, 3.109], [6.501, 10.75, 1.084], [4.319, 6.084, 5.282], [4.307, 7.72, 7.388], [6.483, 9.248, 7.47], [6.503, 10.731, 5.267], [8.639, 12.198, 9.523], [0.02, 1.475, 11.615], [2.159, 2.913, 11.629], [2.133, 4.548, 9.538], [0.01, 0.068, 13.742], [0.024, 1.464, 15.877], [2.092, 2.984, 15.859], [2.138, 4.557, 13.721], [0.089, 6.225, 9.579], [0.014, 7.718, 11.639], [2.096, 9.199, 11.575], [2.14, 10.754, 9.542], [0.002, 6.156, 13.678], [0.013, 7.713, 15.849], [2.158, 9.271, 15.921], [2.138, 10.733, 13.724], [4.322, 12.13, 9.578], [4.298, 1.476, 11.612], [6.478, 2.826, 11.701], [6.498, 4.564, 9.532], [4.313, 12.216, 13.682], [4.299, 1.476, 15.876], [6.549, 2.893, 15.776], [6.503, 4.557, 13.717], [4.222, 6.157, 9.514], [4.308, 7.724, 11.64], [6.546, 9.177, 11.567], [6.501, 10.75, 9.542], [4.319, 6.084, 13.741], [4.307, 7.72, 15.846], [6.483, 9.248, 15.928], [6.503, 10.731, 13.725], [0.0, -0.0, 17.996], [0.0, 1.527, 20.156], [2.16, 3.054, 20.156], [2.16, 4.582, 17.996], [0.0, -0.0, 22.316], [0.0, 1.527, 24.476], [2.16, 3.054, 24.476], [2.16, 4.582, 22.316], [0.0, -0.0, 26.636], [0.0, 1.527, 28.795], [2.16, 3.054, 28.795], [2.16, 4.582, 26.636], [0.0, -0.0, 30.955], [0.0, 1.527, 33.115], [2.16, 3.054, 33.115], [2.16, 4.582, 30.955], [0.0, 6.109, 17.996], [0.0, 7.636, 20.156], [2.16, 9.164, 20.156], [2.16, 10.691, 17.996], [0.0, 6.109, 22.316], [0.0, 7.636, 24.476], [2.16, 9.164, 24.476], [2.16, 10.691, 22.316], [0.0, 6.109, 26.636], [0.0, 7.636, 28.795], [2.16, 9.164, 28.795], [2.16, 10.691, 26.636], [0.0, 6.109, 30.955], [0.0, 7.636, 33.115], [2.16, 9.164, 33.115], [2.16, 10.691, 30.955], [4.32, -0.0, 17.996], [4.32, 1.527, 20.156], [6.48, 3.054, 20.156], [6.48, 4.582, 17.996], [4.32, -0.0, 22.316], [4.32, 1.527, 24.476], [6.48, 3.054, 24.476], [6.48, 4.582, 22.316], [4.32, -0.0, 26.636], [4.32, 1.527, 28.795], [6.48, 3.054, 28.795], [6.48, 4.582, 26.636], [4.32, -0.0, 30.955], [4.32, 1.527, 33.115], [6.48, 3.054, 33.115], [6.48, 4.582, 30.955], [4.32, 6.109, 17.996], [4.32, 7.636, 20.156], [6.48, 9.164, 20.156], [6.48, 10.691, 17.996], [4.32, 6.109, 22.316], [4.32, 7.636, 24.476], [6.48, 9.164, 24.476], [6.48, 10.691, 22.316], [4.32, 6.109, 26.636], [4.32, 7.636, 28.795], [6.48, 9.164, 28.795], [6.48, 10.691, 26.636], [4.32, 6.109, 30.955], [4.32, 7.636, 33.115], [6.48, 9.164, 33.115], [6.48, 10.691, 30.955]]}, "superlattice_after_relaxing": {"cell_A": [[8.639, 0.0, 0.0], [0.0, 12.218, 0.0], [0.0, 0.0, 34.195]], "symbols": ["Cd", "S", "Cd", "Se", "Cd", "S", "Cd", "Se", "Cd", "S", "Cd", "S", "Cd", "Se", "Cd", "Se", "Cd", "S", "Cd", "Te", "Cd", "Se", "Cd", "Se", "Cd", "Se", "Cd", "S", "Cd", "Se", "Cd", "Se", "Cd", "S", "Cd", "Se", "Cd", "S", "Cd", "Se", "Cd", "S", "Cd", "S", "Cd", "Se", "Cd", "Se", "Cd", "S", "Cd", "Te", "Cd", "Se", "Cd", "Se", "Cd", "Se", "Cd", "S", "Cd", "Se", "Cd", "Se", "Ga", "Sb", "Ga", "Sb", "Ga", "Sb", "Ga", "Sb", "Ga", "Sb", "Ga", "Sb", "Ga", "Sb", "Ga", "Sb", "Ga", "Sb", "Ga", "Sb", "Ga", "Sb", "Ga", "Sb", "Ga", "Sb", "Ga", "Sb", "Ga", "Sb", "Ga", "Sb", "Ga", "Sb", "Ga", "Sb", "Ga", "Sb", "Ga", "Sb", "Ga", "Sb", "Ga", "Sb", "Ga", "Sb", "Ga", "Sb", "Ga", "Sb", "Ga", "Sb", "Ga", "Sb", "Ga", "Sb", "Ga", "Sb", "Ga", "Sb", "Ga", "Sb", "Ga", "Sb"], "positions_A": [[8.636, 12.055, 1.029], [0.019, 1.251, 3.192], [2.16, 2.678, 3.129], [2.145, 4.383, 1.051], [0.008, -0.146, 5.323], [0.021, 1.263, 7.439], [2.093, 2.782, 7.37], [2.137, 4.338, 5.219], [0.1, 6.119, 1.08], [0.016, 7.515, 3.219], [2.101, 8.985, 3.064], [2.152, 10.552, 0.994], [0.002, 5.941, 5.247], [0.013, 7.5, 7.408], [2.158, 9.061, 7.421], [2.137, 10.522, 5.222], [4.324, 12.036, 1.018], [4.3, 1.25, 3.165], [6.478, 2.597, 3.197], [6.489, 4.427, 1.071], [4.314, 12.004, 5.246], [4.301, 1.274, 7.425], [6.548, 2.702, 7.305], [6.504, 4.337, 5.221], [4.213, 6.071, 1.022], [4.306, 7.517, 3.237], [6.54, 8.952, 3.067], [6.489, 10.543, 1.014], [4.321, 5.86, 5.32], [4.306, 7.503, 7.414], [6.481, 9.036, 7.429], [6.503, 10.518, 5.225], [8.638, 11.988, 9.54], [0.021, 1.243, 11.649], [2.159, 2.681, 11.59], [2.135, 4.336, 9.517], [0.005, -0.133, 13.811], [0.001, 1.37, 15.926], [2.09, 2.926, 15.937], [2.135, 4.33, 13.668], [0.088, 6.013, 9.599], [0.017, 7.519, 11.653], [2.099, 9.01, 11.55], [2.141, 10.543, 9.507], [-0.001, 5.911, 13.657], [-0.004, 7.463, 15.865], [2.159, 9.049, 15.921], [2.135, 10.527, 13.714], [4.322, 11.924, 9.584], [4.297, 1.243, 11.639], [6.478, 2.594, 11.701], [6.495, 4.349, 9.542], [4.315, 12.009, 13.741], [4.32, 1.4, 15.886], [6.551, 2.921, 15.978], [6.508, 4.324, 13.716], [4.222, 5.953, 9.552], [4.306, 7.521, 11.679], [6.543, 8.973, 11.525], [6.499, 10.539, 9.503], [4.323, 5.826, 13.741], [4.324, 7.462, 15.877], [6.481, 9.066, 15.901], [6.504, 10.529, 13.679], [0.001, 0.166, 17.963], [-0.0, 1.741, 20.113], [2.157, 3.272, 20.203], [2.153, 4.736, 18.024], [0.0, 0.202, 22.277], [0.001, 1.728, 24.447], [2.16, 3.257, 24.505], [2.161, 4.794, 22.354], [0.0, 0.209, 26.614], [-0.003, 1.749, 28.765], [2.16, 3.273, 28.834], [2.159, 4.787, 26.661], [0.004, 0.201, 30.896], [0.012, 1.627, 33.092], [2.156, 3.161, 33.088], [2.162, 4.805, 31.007], [0.001, 6.244, 18.029], [0.001, 7.861, 20.131], [2.156, 9.394, 20.187], [2.153, 10.864, 18.008], [0.0, 6.32, 22.293], [0.001, 7.848, 24.462], [2.159, 9.375, 24.508], [2.161, 10.899, 22.349], [0.0, 6.313, 26.616], [-0.002, 7.83, 28.782], [2.16, 9.349, 28.826], [2.159, 10.896, 26.67], [0.002, 6.341, 30.964], [0.016, 7.852, 33.128], [2.158, 9.379, 33.134], [2.161, 10.905, 30.966], [4.319, 0.136, 18.018], [4.32, 1.745, 20.131], [6.482, 3.271, 20.212], [6.486, 4.742, 18.043], [4.319, 0.206, 22.288], [4.319, 1.729, 24.457], [6.48, 3.253, 24.497], [6.478, 4.796, 22.355], [4.319, 0.206, 26.619], [4.323, 1.749, 28.767], [6.479, 3.281, 28.803], [6.48, 4.791, 26.639], [4.316, 0.206, 30.901], [4.308, 1.631, 33.098], [6.483, 3.102, 32.984], [6.477, 4.805, 30.968], [4.318, 6.232, 18.022], [4.319, 7.862, 20.12], [6.483, 9.395, 20.183], [6.486, 10.865, 18.002], [4.319, 6.326, 22.287], [4.319, 7.849, 24.459], [6.48, 9.373, 24.511], [6.478, 10.898, 22.349], [4.319, 6.311, 26.609], [4.322, 7.832, 28.771], [6.48, 9.36, 28.842], [6.481, 10.897, 26.675], [4.318, 6.35, 30.954], [4.305, 7.857, 33.117], [6.483, 9.348, 33.169], [6.479, 10.901, 31.002]]}, "run_times": ["r²SCAN+rVV10 relaxation of a strained layer in VASP, 2 runs (4 to 32 atoms): 118 to 1,554 s each on 16 vCPUs (AMD EPYC, Intel Xeon).", "r²SCAN and HSE06 levels of a strained layer in VASP, 2 runs (4 to 32 atoms): 167 to 2,067 s each on 16 vCPUs (AMD EPYC, Intel Xeon).", "r²SCAN levels of a strained layer, without and with spin–orbit coupling, in VASP, 2 runs (4 to 32 atoms): 142 to 800 s each on 16 vCPUs (AMD EPYC).", "r²SCAN relaxation of the superlattice in VASP, 2 runs (128 atoms): 1,441 to 4,716 s each on 60 vCPUs (AMD EPYC, Intel Xeon)."]}